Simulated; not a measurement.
{"formula": "Co4SnSb12", "space_group": "Im-3", "property": "thermal expansion", "method": {"name": "harmonic phonons by finite displacements in r²SCAN", "program": "Our DFT code for the forces and phonopy 4.13 for the interpolation, with our own scripts for the force constants and sums", "known_error": "In our tests of r²SCAN, 11 of 136 crystals with a measured structure had an imaginary mode, and in 7 crystals whose lowest mode was at 20i to 73i cm⁻¹, VASP's lay within 9 cm⁻¹ of it."}, "notes": ["The electrons are smeared by 0.15 eV, which weakens any anomaly that comes from the Fermi surface.", "In a metal an imaginary mode can depend on the functional: in our test on a compound without moments, one of about 70i cm⁻¹ in r²SCAN was a real 75 in PBEsol.", "The k-points can move a metal's low modes far: in our tests a denser mesh raised one by half in one metal, and made a large imaginary one real in another.", "The values leave out spin–orbit coupling.", "The remaining notes are on the crystal's structure and ground state.", "r²SCAN puts the magnetic metals Cr, Fe and Co too low in energy beside many of their compounds, so one that has been made can seem unstable, most of all where that element is among its competing phases. r²SCAN puts grey tin, the reference for Sn, about 0.1 eV per atom too far below white tin, the metal (against the real difference in Mehl et al., arXiv:2010.07168). So a metal's formation energy can be about 0.1 eV too high for each Sn atom, as our fit to measured intermetallics also finds, with a wide scatter. That changes its energy above the hull only where elemental Sn is a competing phase."], "caution": "Some of these results are doubtful; see the notes after them.", "values": {"mean_linear_expansion_at_300_K_1e-6_per_K": null}, "structure": {"cell": {"a": 9.137}, "sites": [["Co", "8c", 0.25, 0.25, 0.25], ["Sn", "2a", 0, 0, 0], ["Sb", "24g", 0, 0.1583, 0.3324]], "relaxed_in": "r²SCAN", "starting_structure": "a calculated one from the Materials Project"}, "ground_state": {"method": "r²SCAN", "program": "our DFT code", "energy_above_hull_meV_per_atom": 86, "magnetic_order": "none"}, "notes_on_the_results": {"notes": ["No expansion was calculated, since the quasi-harmonic approximation needs every phonon to be real.", "The imaginary modes weren't calculated again with more k-points, although too few can make one where the bands are steep.", "There are imaginary modes at 1 of the 3 wavevectors that were calculated. The lowest calculated mode is 44i cm⁻¹ at N. It has 85% of its kinetic energy on Sn and 14% on Sb, and moves the atoms mostly along the wavevector. Sn moves furthest. So the crystal, as calculated, would distort at 0 K, unless zero-point motion prevents it. Heat can make such a structure stable, which harmonic phonons can't show."]}, "run_times": {"this_property": ["Our DFT code, r²SCAN single point (17 atoms, 128 k-points): 54 s on 4 vCPUs (Intel Xeon).", "Our DFT code, r²SCAN single point, 24 runs: from 22 s (17 atoms, 128 k-points) to 4.0 min (34 atoms, 64 k-points) on 16 vCPUs, summing to 36 min.", "phonopy, phonon spectrum and thermal properties from given force constants (17 atoms): 3 s on 4 vCPUs (AMD EPYC).", "phonopy, phonon density of states from given force constants (17 atoms): 3 s on 4 vCPUs (AMD EPYC).", "Together these used 9.8 vCPU-hours."]}}